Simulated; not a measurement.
{"formula": "Sr2BeP2", "space_group": "Cmc2_1", "property": "relaxed structure and formation energy", "method": {"name": "r²SCAN", "program": "dft", "known_error": "On compounds other than oxides and halides in our tests, it missed measured formation enthalpies by 0.06 eV per atom and volumes by 1.6% on average. Its competing phases and elements may have used any of our builds. Put on one zero, their energies agreed within 0.13 meV per atom in nine of ten, but about one magnetic run in fifty ended in another state."}, "notes": ["A learned potential took the relaxation's first steps, and DFT finished it. No distortion of lower symmetry was looked for, except any that an order of spins or orbitals brings, so the crystal may be unstable against one.", "The hull is built from a list of measured and predicted phases of these elements, in the same method. Most of those were relaxed by a learned potential and then loosely by DFT, which in a few left the potential's cell as it was.", "A label such as Sr1 counts that element's sites, in the structure's order.", "The formation energy is relative to fcc Sr (ferromagnetic in r²SCAN, unlike the real metal; the moments lower that metal by about 8 meV per Sr atom), hcp Be and black P (measured enthalpies usually start from red P or else from white P, which lies higher)."], "caution": "Some of these results are doubtful; see the notes after them.", "values": {"formation_energy_eV_per_atom": -1.065, "energy_above_hull_meV_per_atom": 41, "cohesive_energy_eV_per_atom": 3.9, "band_gap_eV": 0.0, "states_at_fermi_level_per_eV_per_atom": 0.03, "unenhanced_sommerfeld_coefficient_mJ_per_K2_per_mol_of_atoms": 0.08, "density_g_per_cm3": 3.3, "volume_Å3_per_atom": 24.79, "magnetic_order": "none", "dimensions_of_bonding": 3, "is_polar": true, "nearest_neighbours_Å": {"Be–P": 2.13, "Sr–P": 3.02}, "neighbours": {"Sr1": "6 P at 3.06 to 3.42 Å and 2 Be at 3.26 Å [SrP₆ octahedron, uneven bonds, angles 71 to 107°]", "Sr2": "5 P (2 at 3.02 and 3 at 3.09 Å)", "Be": "3 P (1 at 2.13 and 2 at 2.27 Å) [BeP₃ trigonal plane]", "P1": "2 Be at 2.27 Å (123° apart) and 5 Sr (4 at 3.09 and 1 at 3.42 Å)", "P2": "1 Be at 2.13 Å and 6 Sr (2 at 3.02, 2 at 3.06 and 2 at 3.10 Å)"}, "shortest_distances_of_other_pairs_Å": {"Sr–Be": 3.22, "Sr–Sr": 3.75, "Be–Be": 3.99}, "lowest_mixture_of_other_formulas": [{"formula": "Sr5P4", "space_group": "Cmce", "share_of_atoms": 0.6, "formation_energy_eV_per_atom": -1.285, "structure_is_by_analogy": true}, {"formula": "SrBe2P2", "space_group": "I4/mmm", "share_of_atoms": 0.333, "formation_energy_eV_per_atom": -0.837, "structure_is_from": "OQMD"}, {"formula": "Be", "share_of_atoms": 0.067}], "energy_above_that_mixture_meV_per_atom": -15}, "structure": {"cell": {"a": 3.99, "b": 17.041, "c": 7.294}, "sites": [["Sr", "4a", 0, 0.026, 0], ["Sr", "4a", 0, 0.2129, 0.3014], ["Be", "4a", 0, 0.3778, 0.0753], ["P", "4a", 0, 0.1549, 0.7023], ["P", "4a", 0, 0.4203, 0.8008]], "relaxed_in": "r²SCAN", "before_relaxation": {"source": "a calculated one, made by putting other elements into a structure from the Materials Project or the Crystallography Open Database and relaxing it with the learned potential PET-OMat", "space_group": "Cmc2_1", "cell": {"a": 3.99, "b": 16.906, "c": 7.374}, "sites": [["Sr", "4a", 0, 0.0267, 0], ["Sr", "4a", 0, 0.2143, 0.3105], ["Be", "4a", 0, 0.3789, 0.0763], ["P", "4a", 0, 0.1544, 0.7012], ["P", "4a", 0, 0.4202, 0.8023]]}}, "notes_on_the_results": {"notes": ["The states at the Fermi level are averaged over about 0.1 eV. Its bands overlap so little that this average may be what gives it most of them, so they and the Sommerfeld coefficient are only rough.", "Through its 6 P, Sr1 shares faces with 3 Sr, edges with 3 Sr and 2 Be, and corners with 13 Sr (Sr–P–Sr 111 to 153°) and 4 Be. Through its 5 P, Sr2 shares a face with 1 Sr, edges with 3 Sr and 3 Be, and corners with 13 Sr (Sr–P–Sr 89 to 153°) and 2 Be. Through its 3 P, Be shares edges with 5 Sr, and corners with 6 Sr and 2 Be (Be–P–Be 123°).", "The crystal lies 41 meV per atom above another structure of this formula, one from our own calculations in space group Ibam. That structure has a formation energy of −1.106 eV per atom and 23.3 Å³ per atom, and is listed with 10 atoms in its primitive cell. On its own mesh of k-points, that structure's gap is 1.3 eV in r²SCAN.", "The relaxed crystal is itself among the listed phases, one built by analogy with a form of Eu₂ZnP₂.", "No moments survive from a start with parallel spins.", "It has no gap, as the valence and conduction bands overlap, by at least 0.03 eV.", "Its bands, in r²SCAN, touch or overlap only slightly, and that functional can close a real gap."]}, "run_times": {"relaxation_and_ground_state": ["r²SCAN single point, 4 runs (10 atoms): from 9 s (120 k-points, light settings) to 25 s (360 k-points) on 4 vCPUs (Intel Xeon 6975P-C), summing to 68 s.", "r²SCAN relaxation (10 atoms, 200 k-points, 5 steps): 48 s on 4 vCPUs (Intel Xeon Platinum 8488C).", "r²SCAN single point with band energies, 2 runs (10 atoms, 200 k-points): 11 s (bands at 186 k-points) and 20 s (bands at 533 k-points) on 16 vCPUs (Intel Xeon).", "r²SCAN single point with band energies, 2 runs (10 atoms, 200 k-points): 32 s (bands at 15 k-points) and 42 s (bands at 26 k-points) on 4 vCPUs (Intel Xeon).", "Together these used 21 vCPU-minutes."]}}